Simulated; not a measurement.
{"material": "amorphous Dy₀.₈Si₀.₂O₁.₆ on SiGe", "family": "amorphous insulators on silicon, germanium and other cubic channels", "design": {"channel": "SiGe", "host": "Dy", "guest": "Si", "share": 0.2, "nitrogen": 0}, "what": "one periodic stack of amorphous Dy₀.₈Si₀.₂O₁.₆ and SiGe(001), with two interfaces", "formula": "Dy36Ge44O88Si53", "method": "A stack is periodic, with two abrupt interfaces on SiGe(001), and has no native oxide, interlayer, hydrogen or fixed charge. The insulator has just enough extra anions to take the electrons of the faces' cut bonds. The channel is an unstrained, ordered cell of eight atoms, and not a random alloy. The insulator was melted and quenched between the faces by the learned potential PET-MAD, with every mass set to 25 u, under restraints that keep the channel whole, its back bonds free of anions, the anions apart and the film unpolarised. Then r²SCAN relaxed it for up to about eight steps at one k-point, with the channel's inner planes held, and lined up the two sides by the potentials at their atoms. The insulator's edges are medians over 6 cells of the glass alone, which PET-MAD quenched and r²SCAN relaxed. They are from PBE0 with 1/ε∞ of exact exchange, in one snapshot of PET-MAD's zero-point and 300 K vibrations. The channel's edges are HSE06's at r²SCAN's lattice, with the valence edge raised as spin–orbit coupling raises r²SCAN's. The code is our DFT code, but for the channel's lattice and spin–orbit shift and the glass's ε∞, which are VASP's.", "check_against_measurements": {"summary": "This method failed its check, against internal photoemission from one group on 12 channels and photoemission from seven groups on silicon. Between channels, a change in the insulator's conduction edge over the channel's valence edge was 0.68 eV off (root mean square), where 0.5 was allowed and predicting no change gives 0.70. A change of insulator was 0.69 eV off for electrons, against 0.64, and 0.87 for holes, against 0.92. Without silica, both were about twice as far off as predicting no change. Against internal photoemission, the conduction edges of insulators other than silica lay 0.5 eV too low on silicon, on average, and 0.5 eV too high on germanium. Barriers for holes were 0.7 eV too high on average, and Al₂O₃'s and HfO₂'s on silicon 0.9 to 2.3 eV too high. Nine of the alloy channels weren't compared, SiGe among them. The channel's gap, which the barrier for electrons subtracts, is unchecked, as are the density, the permittivity and the bonds.", "properties": {}}, "known_limit": "Where our DFT code holds a lanthanide's 4f shell in the core, it uses pslibrary's PAW files with an added f projector. That projector was set by agreement with VASP, so a repeat in VASP isn't wholly independent.", "caveats": ["The potential feels no long-range field, and it sets where the ions near the interface end up, and so the interface's dipole. Melting eight pairs again in r²SCAN moved their mean barriers by up to 0.7 eV, and the standard errors leave that out.", "A stack has a gap if r²SCAN gives it over 0.3 eV at its one k-point. The others are averaged in, and the mean is unsound if they are the majority.", "The learned potential treated Dy as Y. DFT has Dy with its 4f shell in the core, so the edges leave out any 4f levels.", "By our own rule, a cell is partly crystallised if its cations' strongest Bragg peak is over half a perfect crystal's. Glassy ones have 0.15 to 0.4 of it, and some lie between.", "The hybrid's gaps of these glasses can miss those of real films by about 2 eV either way. Silica's is 9.9 eV against a measured 8.9 (Afanas'ev and Stesmans, 2000)."], "this_stack": {"electron_barrier_ev": 2.0, "hole_barrier_ev": 3.241, "r2scan_gap_at_one_k_point_ev": 1.051}, "mean_of_all_stacks": {"electron_barrier_ev": 2.216, "hole_barrier_ev": 3.025, "percent_with_a_gap": 90.0}, "partly_crystallised": false, "strongest_bragg_peak_of_the_cations": 0.17, "mean_atom_of_the_channel_faces": {"bonds_to_insulator_anions": 2.062, "bonds_to_insulator_cations": 0.0, "bonds_along_the_face": 0.0, "share_with_under_four_bonds": 0.0}, "largest_force_left_ev_angstrom": 0.094, "quench_ps": 13.8, "structure_from_learned_potential": {"lattice_angstrom": [[11.106, 0.0, 0.0], [0.0, 11.106, 0.0], [0.0, 0.0, 31.489]], "sites_fractional": [["Si", 0.9972, 0.9691, 0.4446], ["Ge", 0.2519, 0.2814, 0.4324], ["Si", 0.0116, 0.5213, 0.4402], ["Ge", 0.2348, 0.7169, 0.4429], ["Si", 0.5002, 0.0271, 0.4485], ["Ge", 0.7286, 0.2189, 0.4355], ["Si", 0.4846, 0.4709, 0.4379], ["Ge", 0.7674, 0.7748, 0.4479], ["Si", 0.108, 0.3873, 0.3918], ["Ge", 0.3723, 0.1213, 0.3978], ["Si", 0.123, 0.8635, 0.3977], ["Ge", 0.3864, 0.6221, 0.3974], ["Si", 0.6216, 0.37, 0.3942], ["Ge", 0.888, 0.1104, 0.3983], ["Si", 0.6144, 0.8834, 0.4043], ["Ge", 0.8729, 0.6327, 0.3989], ["Si", 0.9981, 0.2463, 0.3525], ["Ge", 0.2436, 0.9963, 0.3542], ["Si", 0.0005, 0.7472, 0.3526], ["Ge", 0.2491, 0.5055, 0.3519], ["Si", 0.4987, 0.2446, 0.3522], ["Ge", 0.7445, 0.9965, 0.3549], ["Si", 0.5064, 0.7547, 0.3554], ["Ge", 0.7483, 0.5022, 0.354], ["Si", 0.1223, 0.125, 0.3086], ["Ge", 0.3778, 0.375, 0.3086], ["Si", 0.1223, 0.625, 0.3086], ["Ge", 0.3778, 0.875, 0.3086], ["Si", 0.6223, 0.125, 0.3086], ["Ge", 0.8778, 0.375, 0.3086], ["Si", 0.6223, 0.625, 0.3086], ["Ge", 0.8778, 0.875, 0.3086], ["Si", 0.0027, 0.0, 0.2645], ["Ge", 0.2472, 0.25, 0.2645], ["Si", 0.0027, 0.5, 0.2645], ["Ge", 0.2472, 0.75, 0.2645], ["Si", 0.5027, 0.0, 0.2645], ["Ge", 0.7472, 0.25, 0.2645], ["Si", 0.5027, 0.5, 0.2645], ["Ge", 0.7472, 0.75, 0.2645], ["Si", 0.1223, 0.375, 0.2204], ["Ge", 0.3778, 0.125, 0.2204], ["Si", 0.1223, 0.875, 0.2204], ["Ge", 0.3778, 0.625, 0.2204], ["Si", 0.6223, 0.375, 0.2204], ["Ge", 0.8778, 0.125, 0.2204], ["Si", 0.6223, 0.875, 0.2204], ["Ge", 0.8778, 0.625, 0.2204], ["Si", 0.0027, 0.25, 0.1763], ["Ge", 0.2472, 0.0, 0.1763], ["Si", 0.0027, 0.75, 0.1763], ["Ge", 0.2472, 0.5, 0.1763], ["Si", 0.5027, 0.25, 0.1763], ["Ge", 0.7472, 0.0, 0.1763], ["Si", 0.5027, 0.75, 0.1763], ["Ge", 0.7472, 0.5, 0.1763], ["Si", 0.1223, 0.125, 0.1323], ["Ge", 0.3778, 0.375, 0.1323], ["Si", 0.1223, 0.625, 0.1323], ["Ge", 0.3778, 0.875, 0.1323], ["Si", 0.6223, 0.125, 0.1323], ["Ge", 0.8778, 0.375, 0.1323], ["Si", 0.6223, 0.625, 0.1323], ["Ge", 0.8778, 0.875, 0.1323], ["Si", 0.0007, 0.0015, 0.0866], ["Ge", 0.259, 0.2399, 0.088], ["Si", 0.0072, 0.502, 0.0866], ["Ge", 0.243, 0.7529, 0.0858], ["Si", 0.5036, 0.0001, 0.0862], ["Ge", 0.7486, 0.2483, 0.0863], ["Si", 0.5076, 0.4968, 0.0887], ["Ge", 0.7495, 0.747, 0.0881], ["Si", 0.1432, 0.378, 0.0471], ["Ge", 0.3968, 0.1313, 0.0375], ["Si", 0.1105, 0.8744, 0.0396], ["Ge", 0.3911, 0.6324, 0.0468], ["Si", 0.6193, 0.368, 0.0426], ["Ge", 0.8831, 0.1309, 0.0401], ["Si", 0.6263, 0.8718, 0.0435], ["Ge", 0.8832, 0.6312, 0.0422], ["Si", 0.0313, 0.2551, 0.003], ["Ge", 0.2282, 0.0198, 0.9986], ["Si", 0.9736, 0.7676, 0.9914], ["Ge", 0.2974, 0.4832, 0.0027], ["Si", 0.5108, 0.2753, 0.9827], ["Ge", 0.7629, 0.9808, 0.9967], ["Si", 0.5254, 0.7306, 0.9997], ["Ge", 0.7386, 0.5128, 0.0009], ["O", 0.6943, 0.0129, 0.947], ["O", 0.9769, 0.1506, 0.6321], ["O", 0.46, 0.2471, 0.8564], ["O", 0.4058, 0.9585, 0.7865], ["O", 0.3188, 0.7654, 0.6755], ["O", 0.42, 0.6231, 0.5894], ["Si", 0.7418, 0.1568, 0.5284], ["O", 0.9884, 0.334, 0.9623], ["O", 0.2203, 0.9729, 0.9432], ["O", 0.0253, 0.6836, 0.9545], ["Dy", 0.8026, 0.1862, 0.735], ["O", 0.3107, 0.5361, 0.6987], ["O", 0.2544, 0.6536, 0.7924], ["O", 0.6326, 0.2285, 0.5499], ["Dy", 0.3751, 0.3803, 0.909], ["Si", 0.9099, 0.0685, 0.5966], ["Dy", 0.6473, 0.4448, 0.7136], ["O", 0.9902, 0.4165, 0.6808], ["Dy", 0.8327, 0.3008, 0.9172], ["O", 0.1431, 0.7943, 0.5679], ["O", 0.9496, 0.6191, 0.8], ["O", 0.4349, 0.9541, 0.8864], ["Dy", 0.1071, 0.2997, 0.7206], ["O", 0.2745, 0.7542, 0.4961], ["O", 0.7644, 0.3668, 0.7624], ["Dy", 0.3466, 0.4833, 0.7632], ["O", 0.9186, 0.7939, 0.728], ["Dy", 0.8848, 0.4403, 0.8113], ["O", 0.7322, 0.2716, 0.8547], ["O", 0.9328, 0.4133, 0.5653], ["O", 0.7351, 0.5471, 0.846], ["O", 0.724, 0.0177, 0.5206], ["Dy", 0.4798, 0.7871, 0.6279], ["O", 0.3822, 0.2351, 0.5207], ["O", 0.8902, 0.8793, 0.4596], ["O", 0.9342, 0.8861, 0.8383], ["O", 0.3687, 0.3846, 0.4455], ["O", 0.1452, 0.1316, 0.841], ["O", 0.312, 0.4811, 0.8404], ["O", 0.2934, 0.026, 0.575], ["O", 0.1547, 0.2521, 0.5614], ["Dy", 0.3198, 0.8179, 0.9132], ["Dy", 0.7137, 0.8114, 0.7222], ["O", 0.6706, 0.5116, 0.5673], ["O", 0.663, 0.8086, 0.7866], ["Dy", 0.0211, 0.0338, 0.8018], ["O", 0.7391, 0.7234, 0.5004], ["O", 0.1806, 0.9989, 0.673], ["Dy", 0.513, 0.4046, 0.5408], ["Dy", 0.078, 0.7307, 0.7704], ["O", 0.8439, 0.1223, 0.8028], ["O", 0.6315, 0.6361, 0.9829], ["O", 0.4695, 0.3361, 0.6946], ["O", 0.8166, 0.5431, 0.6277], ["Dy", 0.5908, 0.4064, 0.8314], ["Si", 0.7162, 0.1496, 0.8252], ["O", 0.4233, 0.986, 0.4891], ["O", 0.2059, 0.5885, 0.629], ["O", 0.0802, 0.0204, 0.4825], ["O", 0.7062, 0.7876, 0.881], ["Si", 0.6767, 0.5747, 0.6147], ["Dy", 0.5227, 0.8669, 0.8314], ["Dy", 0.2358, 0.9405, 0.518], ["Dy", 0.8806, 0.3464, 0.6312], ["Dy", 0.1636, 0.3278, 0.8313], ["Dy", 0.846, 0.5719, 0.5386], ["O", 0.1298, 0.9192, 0.756], ["O", 0.7937, 0.9932, 0.6099], ["Dy", 0.465, 0.1218, 0.5721], ["O", 0.2874, 0.4457, 0.5365], ["O", 0.1169, 0.6609, 0.7066], ["O", 0.7396, 0.267, 0.6739], ["O", 0.0126, 0.9744, 0.5802], ["O", 0.7815, 0.003, 0.7037], ["Dy", 0.658, 0.6113, 0.9086], ["O", 0.5313, 0.4794, 0.7707], ["O", 0.4606, 0.1282, 0.6462], ["O", 0.7825, 0.487, 0.9463], ["O", 0.1758, 0.2875, 0.484], ["O", 0.2529, 0.5201, 0.9505], ["Dy", 0.8267, 0.9468, 0.8973], ["Dy", 0.3896, 0.4564, 0.6381], ["Dy", 0.4169, 0.1523, 0.7925], ["O", 0.1883, 0.66, 0.8783], ["O", 0.999, 0.1375, 0.7327], ["O", 0.2616, 0.2583, 0.6675], ["Dy", 0.7188, 0.8578, 0.5583], ["O", 0.4353, 0.4075, 0.9808], ["Si", 0.2576, 0.3041, 0.5288], ["O", 0.1199, 0.6074, 0.4578], ["O", 0.5266, 0.4887, 0.8892], ["O", 0.9421, 0.4678, 0.4818], ["O", 0.4034, 0.7162, 0.855], ["Dy", 0.539, 0.1073, 0.9076], ["O", 0.5578, 0.943, 0.5934], ["O", 0.1235, 0.1483, 0.9853], ["O", 0.6629, 0.7197, 0.6088], ["O", 0.5791, 0.5244, 0.6485], ["O", 0.9267, 0.1199, 0.9069], ["O", 0.0456, 0.3711, 0.7798], ["Si", 0.0145, 0.8227, 0.59], ["O", 0.6033, 0.1318, 0.456], ["Dy", 0.9899, 0.295, 0.5179], ["O", 0.878, 0.8708, 0.9714], ["Dy", 0.8057, 0.7321, 0.8235], ["O", 0.3863, 0.12, 0.7229], ["Dy", 0.9294, 0.6262, 0.6806], ["O", 0.9923, 0.8028, 0.6405], ["O", 0.1891, 0.3209, 0.9009], ["Dy", 0.3111, 0.9333, 0.7209], ["Si", 0.3983, 0.2128, 0.6831], ["O", 0.4554, 0.7712, 0.9576], ["O", 0.9698, 0.403, 0.8741], ["O", 0.4142, 0.2066, 0.9486], ["O", 0.4354, 0.3194, 0.5959], ["Dy", 0.2526, 0.6286, 0.5584], ["Dy", 0.9976, 0.9535, 0.6954], ["O", 0.868, 0.1676, 0.5599], ["Dy", 0.1213, 0.1389, 0.9117], ["O", 0.28, 0.3, 0.7728], ["Dy", 0.0757, 0.513, 0.921], ["O", 0.9049, 0.7547, 0.5646], ["O", 0.6728, 0.0384, 0.8557], ["Si", 0.289, 0.6284, 0.8427], ["O", 0.632, 0.2616, 0.9522], ["O", 0.5482, 0.5025, 0.4816], ["O", 0.5586, 0.8794, 0.6831], ["O", 0.7485, 0.619, 0.7089], ["Dy", 0.1844, 0.1207, 0.6204], ["O", 0.7983, 0.2393, 0.4889], ["Dy", 0.6419, 0.039, 0.6549], ["Si", 0.2332, 0.6448, 0.6759], ["O", 0.6184, 0.1724, 0.7872]]}, "structure_after_r2scan": {"lattice_angstrom": [[11.106, 0.0, 0.0], [0.0, 11.106, 0.0], [0.0, 0.0, 31.489]], "sites_fractional": [["Si", 0.9955, 0.9708, 0.4447], ["Ge", 0.2526, 0.2866, 0.4329], ["Si", 0.011, 0.5244, 0.4406], ["Ge", 0.233, 0.7195, 0.4435], ["Si", 0.4985, 0.0284, 0.4479], ["Ge", 0.7262, 0.2191, 0.435], ["Si", 0.4851, 0.4716, 0.4383], ["Ge", 0.767, 0.7789, 0.4479], ["Si", 0.1075, 0.3878, 0.3926], ["Ge", 0.3695, 0.1253, 0.3982], ["Si", 0.122, 0.865, 0.3982], ["Ge", 0.3853, 0.6241, 0.3987], ["Si", 0.6208, 0.3706, 0.3945], ["Ge", 0.8873, 0.1133, 0.3988], ["Si", 0.6133, 0.8833, 0.4048], ["Ge", 0.8711, 0.6348, 0.3995], ["Si", 0.9982, 0.2474, 0.3524], ["Ge", 0.2437, 0.9966, 0.354], ["Si", 0.0003, 0.7475, 0.3527], ["Ge", 0.2493, 0.506, 0.3523], ["Si", 0.4984, 0.2454, 0.352], ["Ge", 0.7443, 0.996, 0.355], ["Si", 0.5053, 0.7545, 0.3552], ["Ge", 0.7483, 0.5018, 0.3538], ["Si", 0.1223, 0.125, 0.3086], ["Ge", 0.3778, 0.375, 0.3086], ["Si", 0.1223, 0.625, 0.3086], ["Ge", 0.3778, 0.875, 0.3086], ["Si", 0.6223, 0.125, 0.3086], ["Ge", 0.8778, 0.375, 0.3086], ["Si", 0.6223, 0.625, 0.3086], ["Ge", 0.8778, 0.875, 0.3086], ["Si", 0.0027, 0.0, 0.2645], ["Ge", 0.2472, 0.25, 0.2645], ["Si", 0.0027, 0.5, 0.2645], ["Ge", 0.2472, 0.75, 0.2645], ["Si", 0.5027, 0.0, 0.2645], ["Ge", 0.7472, 0.25, 0.2645], ["Si", 0.5027, 0.5, 0.2645], ["Ge", 0.7472, 0.75, 0.2645], ["Si", 0.1223, 0.375, 0.2204], ["Ge", 0.3778, 0.125, 0.2204], ["Si", 0.1223, 0.875, 0.2204], ["Ge", 0.3778, 0.625, 0.2204], ["Si", 0.6223, 0.375, 0.2204], ["Ge", 0.8778, 0.125, 0.2204], ["Si", 0.6223, 0.875, 0.2204], ["Ge", 0.8778, 0.625, 0.2204], ["Si", 0.0027, 0.25, 0.1763], ["Ge", 0.2472, 0.0, 0.1763], ["Si", 0.0027, 0.75, 0.1763], ["Ge", 0.2472, 0.5, 0.1763], ["Si", 0.5027, 0.25, 0.1763], ["Ge", 0.7472, 0.0, 0.1763], ["Si", 0.5027, 0.75, 0.1763], ["Ge", 0.7472, 0.5, 0.1763], ["Si", 0.1223, 0.125, 0.1323], ["Ge", 0.3778, 0.375, 0.1323], ["Si", 0.1223, 0.625, 0.1323], ["Ge", 0.3778, 0.875, 0.1323], ["Si", 0.6223, 0.125, 0.1323], ["Ge", 0.8778, 0.375, 0.1323], ["Si", 0.6223, 0.625, 0.1323], ["Ge", 0.8778, 0.875, 0.1323], ["Si", 0.9998, 0.001, 0.0865], ["Ge", 0.258, 0.241, 0.0877], ["Si", 0.0055, 0.5031, 0.0873], ["Ge", 0.2426, 0.7528, 0.0865], ["Si", 0.5024, 0.001, 0.086], ["Ge", 0.7472, 0.2494, 0.087], ["Si", 0.5065, 0.4968, 0.0892], ["Ge", 0.7484, 0.7477, 0.0885], ["Si", 0.1385, 0.3787, 0.0473], ["Ge", 0.3936, 0.1291, 0.0363], ["Si", 0.1095, 0.8714, 0.0399], ["Ge", 0.3875, 0.6306, 0.0473], ["Si", 0.6148, 0.3653, 0.043], ["Ge", 0.8798, 0.1305, 0.0403], ["Si", 0.6247, 0.8716, 0.0434], ["Ge", 0.8802, 0.6296, 0.0426], ["Si", 0.0294, 0.252, 0.0039], ["Ge", 0.2251, 0.0175, 0.9994], ["Si", 0.9709, 0.7656, 0.9929], ["Ge", 0.2914, 0.4829, 0.0033], ["Si", 0.5007, 0.2695, 0.9846], ["Ge", 0.7615, 0.9811, 0.9969], ["Si", 0.5239, 0.728, 0.001], ["Ge", 0.7349, 0.5086, 0.0031], ["O", 0.6987, 0.0171, 0.9465], ["O", 0.9688, 0.1577, 0.6329], ["O", 0.4471, 0.2497, 0.8551], ["O", 0.3903, 0.9604, 0.7866], ["O", 0.311, 0.7782, 0.6742], ["O", 0.4171, 0.6222, 0.5883], ["Si", 0.737, 0.1615, 0.5282], ["O", 0.9873, 0.3244, 0.9616], ["O", 0.2181, 0.9748, 0.9436], ["O", 0.0188, 0.6812, 0.9553], ["Dy", 0.7903, 0.1881, 0.7378], ["O", 0.3165, 0.552, 0.6989], ["O", 0.2429, 0.6555, 0.7925], ["O", 0.6291, 0.2354, 0.5496], ["Dy", 0.3711, 0.3816, 0.9099], ["Si", 0.9045, 0.0739, 0.5973], ["Dy", 0.6417, 0.4471, 0.715], ["O", 0.9912, 0.422, 0.6822], ["Dy", 0.8287, 0.2928, 0.9185], ["O", 0.1411, 0.7988, 0.5694], ["O", 0.9414, 0.6194, 0.7991], ["O", 0.4366, 0.9571, 0.8874], ["Dy", 0.1011, 0.295, 0.7209], ["O", 0.272, 0.7563, 0.4973], ["O", 0.7429, 0.3645, 0.7701], ["Dy", 0.3382, 0.4871, 0.763], ["O", 0.912, 0.7961, 0.7281], ["Dy", 0.8814, 0.4415, 0.8115], ["O", 0.7021, 0.2455, 0.8624], ["O", 0.9301, 0.4184, 0.5664], ["O", 0.7323, 0.5407, 0.8471], ["O", 0.7156, 0.0221, 0.522], ["Dy", 0.4751, 0.7863, 0.627], ["O", 0.3781, 0.2371, 0.5221], ["O", 0.8867, 0.8844, 0.4611], ["O", 0.9327, 0.8828, 0.836], ["O", 0.3683, 0.3879, 0.4486], ["O", 0.1445, 0.1349, 0.8413], ["O", 0.3064, 0.4834, 0.8396], ["O", 0.2907, 0.0302, 0.5758], ["O", 0.1496, 0.2561, 0.5619], ["Dy", 0.3215, 0.8237, 0.9146], ["Dy", 0.7084, 0.8086, 0.7241], ["O", 0.6688, 0.5126, 0.5683], ["O", 0.6526, 0.8021, 0.7881], ["Dy", 0.0142, 0.0392, 0.8034], ["O", 0.738, 0.7275, 0.5008], ["O", 0.1679, 0.0119, 0.6746], ["Dy", 0.5084, 0.4098, 0.5413], ["Dy", 0.0683, 0.7384, 0.772], ["O", 0.8372, 0.1276, 0.8059], ["O", 0.6275, 0.6306, 0.9844], ["O", 0.4631, 0.3397, 0.695], ["O", 0.8132, 0.5487, 0.6295], ["Dy", 0.5878, 0.4021, 0.8306], ["Si", 0.7056, 0.135, 0.8272], ["O", 0.4203, 0.9884, 0.4887], ["O", 0.2036, 0.5951, 0.6298], ["O", 0.0788, 0.0207, 0.483], ["O", 0.7219, 0.7747, 0.8861], ["Si", 0.6737, 0.5773, 0.6154], ["Dy", 0.5083, 0.8704, 0.8299], ["Dy", 0.2354, 0.9441, 0.5177], ["Dy", 0.8791, 0.3541, 0.6333], ["Dy", 0.16, 0.3294, 0.8314], ["Dy", 0.842, 0.5764, 0.5385], ["O", 0.1177, 0.927, 0.7559], ["O", 0.7901, 0.996, 0.6109], ["Dy", 0.4628, 0.1271, 0.5731], ["O", 0.2842, 0.4474, 0.5381], ["O", 0.1155, 0.6691, 0.7079], ["O", 0.7408, 0.2885, 0.6794], ["O", 0.0094, 0.9797, 0.5824], ["O", 0.7723, 0.0059, 0.7057], ["Dy", 0.6607, 0.601, 0.9106], ["O", 0.5212, 0.4795, 0.7716], ["O", 0.4601, 0.1299, 0.6472], ["O", 0.7805, 0.4782, 0.9489], ["O", 0.1727, 0.2907, 0.4845], ["O", 0.2474, 0.5208, 0.9511], ["Dy", 0.8283, 0.9401, 0.899], ["Dy", 0.3849, 0.4609, 0.6384], ["Dy", 0.405, 0.1544, 0.7926], ["O", 0.174, 0.6518, 0.8781], ["O", 0.9853, 0.1396, 0.7346], ["O", 0.2579, 0.2618, 0.6665], ["Dy", 0.7166, 0.8597, 0.5581], ["O", 0.4245, 0.4021, 0.9823], ["Si", 0.2533, 0.3064, 0.5293], ["O", 0.1201, 0.6087, 0.4587], ["O", 0.5239, 0.4862, 0.8888], ["O", 0.9416, 0.4736, 0.4831], ["O", 0.3883, 0.7217, 0.8551], ["Dy", 0.5441, 0.1175, 0.906], ["O", 0.5534, 0.9427, 0.5944], ["O", 0.124, 0.1474, 0.9868], ["O", 0.6591, 0.7219, 0.6083], ["O", 0.5744, 0.5298, 0.6492], ["O", 0.929, 0.1153, 0.9061], ["O", 0.0379, 0.3663, 0.7798], ["Si", 0.0121, 0.8271, 0.5911], ["O", 0.6013, 0.1334, 0.4562], ["Dy", 0.9853, 0.3004, 0.5183], ["O", 0.8768, 0.8706, 0.9729], ["Dy", 0.7979, 0.7297, 0.825], ["O", 0.3781, 0.1227, 0.7225], ["Dy", 0.9277, 0.6307, 0.6817], ["O", 0.9884, 0.8066, 0.6416], ["O", 0.1824, 0.3278, 0.9009], ["Dy", 0.2959, 0.9389, 0.7206], ["Si", 0.3934, 0.216, 0.6828], ["O", 0.453, 0.7706, 0.9592], ["O", 0.9583, 0.3962, 0.8743], ["O", 0.4091, 0.2066, 0.9461], ["O", 0.4339, 0.3204, 0.5973], ["Dy", 0.2479, 0.6313, 0.5582], ["Dy", 0.9863, 0.9593, 0.6964], ["O", 0.8635, 0.1701, 0.5597], ["Dy", 0.1208, 0.1435, 0.9129], ["O", 0.271, 0.3023, 0.7717], ["Dy", 0.0708, 0.5112, 0.9211], ["O", 0.903, 0.7593, 0.5653], ["O", 0.6698, 0.0153, 0.8546], ["Si", 0.2771, 0.6294, 0.8427], ["O", 0.6247, 0.2574, 0.9551], ["O", 0.55, 0.5038, 0.4819], ["O", 0.5588, 0.8713, 0.6826], ["O", 0.7476, 0.6172, 0.7116], ["Dy", 0.1772, 0.1256, 0.6194], ["O", 0.7963, 0.2412, 0.4887], ["Dy", 0.6341, 0.0303, 0.6552], ["Si", 0.2307, 0.6542, 0.6763], ["O", 0.609, 0.1569, 0.7887]]}, "definitions": "The barrier for holes is the channel's valence edge less the insulator's, and that for electrons is the insulator's conduction edge less the channel's. By our own rule, the glass's valence edge passes over one filled level for every 20 anions, which in oxides usually puts it 0.2 to 0.7 eV under the highest, and with nitrogen can put it further. Its conduction edge passes over up to as many empty levels that are spread over fewer than ten atoms.", "run_times": ["r²SCAN and HSE06 on the channel's crystal in our DFT code (8 atoms): 40 s on 16 vCPUs (AMD EPYC).", "melt, quench and vibrations of the glass with PET-MAD, 6 runs (104 atoms): 2,718 to 3,386 s each on 4 vCPUs (AMD EPYC).", "r²SCAN relaxation of the glass in our DFT code, 6 runs (104 atoms): 102 to 587 s each on 16 vCPUs (AMD EPYC, Intel Xeon).", "levels of the glass in our DFT code, once with HSE06 and twice with dielectric-dependent PBE0, 6 runs (104 atoms): 257 to 673 s each on 16 vCPUs (AMD EPYC, Intel Xeon).", "melt and quench of the insulator on the channel with PET-MAD, 10 runs (221 atoms): 556 to 2,001 s each on 16 vCPUs (AMD EPYC, Intel Xeon).", "r²SCAN relaxation of the stack in our DFT code, 10 runs (221 atoms): 196 to 421 s each on 16 vCPUs (AMD EPYC, Intel Xeon)."]}